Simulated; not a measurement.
{"series": "Core levels of the products of the adsorption of SiH2I2 on the bare (100) faces of group IV", "what_changes": "the crystal", "about": "These values are gathered from the members' own records, and the series may have further members that aren't given here. A pair of members is compared in the methods that have both. The methods disagree on it if two put it in opposite orders, each by more than any stated margin, and it's otherwise too close to tell if one is within that margin. Signs are counted likewise. A percentage is null where the mean size is within the margin. Agreement between methods doesn't show that they're right.", "quantities": [{"quantity": "Si 2p3/2 binding energy from the clean face's vacuum level, in eV", "methods_and_checks": ["Plane-wave PAW DFT in VASP 6.6.1, as the difference of total energies with and without a core hole, corrected on a surface for the hole's periodic images. Each functional takes the same structure, which r²SCAN+rVV10 in our DFT code relaxed, mostly from a learned potential's proposal. Each element's binding energies are tied to one measured line, so the functionals' agreement on their size shows little, and it's their changes between members that test them. The runs have a frozen core, and on our test molecules r²SCAN's 2p shifts of Al, Si, P and S were on average 6 to 7% larger than all-electron PySCF's, by up to 0.6 eV, and some metals' were off by as large a share or more. A small shift whose initial- and final-state parts nearly cancel can be off by a larger one. A member with unlike atoms of an element gives the sort that its note names. Unless the quantity names an element, that atom can be of another element from one member to the next, as the one that binds comes first. Outside metals each face has its own zero, its vacuum level, so a change of binding energy between faces includes that of their potentials, and spectra wouldn't show it as it stands. Members can differ in their site and coverage, and their own records have the known errors."], "members": [{"member": "bare Si(100), with buckled dimers (p(2×2))", "note": "2p3/2 of Si in H2ISi, bonded to 2 H and I, and to Si of the surface; its own record has a doubt; its sort is unchecked against measurements. Its energy was slow to settle, probably as electrons drifted into a level that the hole pulls down, so every functional's value may include some or all of that transfer.", "r²SCAN": 106.06, "HSE06": 106.15, "PBEsol": 105.94}, {"member": "bare Si₀.₅Ge₀.₅(100), with buckled dimers (p(2×2))", "note": "2p3/2 of Si in H2ISi, bonded to 2 H and I, and to Ge of the surface; its own record has a doubt; its sort is unchecked against measurements. Its energy was slow to settle, probably as electrons drifted into a level that the hole pulls down, so every functional's value may include some or all of that transfer.", "r²SCAN": 105.87, "HSE06": 105.94, "PBEsol": 105.74}, {"member": "bare Ge(100), with buckled dimers (p(2×2))", "note": "2p3/2 of Si in H2ISi, bonded to 2 H and I, and to Ge of the surface; its own record has a doubt; its sort is unchecked against measurements. Its energy was slow to settle, probably as electrons drifted into a level that the hole pulls down, so every functional's value may include some or all of that transfer.", "r²SCAN": 105.61, "HSE06": 105.66, "PBEsol": 105.51}], "agreement": {"margin": 0.1, "all methods": {"on_each_member's_sign": {"agree": 3, "disagree": 0}, "on_each_pair's_order": {"agree": 3, "disagree": 0}}, "HSE06 against r²SCAN": {"on_each_member's_sign": {"agree": 3, "disagree": 0}, "on_each_pair's_order": {"agree": 3, "disagree": 0}, "mean_difference": 0.07, "mean_absolute_difference_as_percent_of_the_mean_size": 0.1, "mean_absolute_difference_in_changes_between_members_as_percent_of_their_mean_size": 8.9}, "PBEsol against r²SCAN": {"on_each_member's_sign": {"agree": 3, "disagree": 0}, "on_each_pair's_order": {"agree": 3, "disagree": 0}, "mean_difference": -0.117, "mean_absolute_difference_as_percent_of_the_mean_size": 0.1, "mean_absolute_difference_in_changes_between_members_as_percent_of_their_mean_size": 6.7}}}, {"quantity": "shift from free SiH2I2's Si bonded to 2 H and 2 I, in eV", "methods_and_checks": ["Plane-wave PAW DFT in VASP 6.6.1, as the difference of total energies with and without a core hole, corrected on a surface for the hole's periodic images. Each functional takes the same structure, which r²SCAN+rVV10 in our DFT code relaxed, mostly from a learned potential's proposal. Each element's binding energies are tied to one measured line, so the functionals' agreement on their size shows little, and it's their changes between members that test them. The runs have a frozen core, and on our test molecules r²SCAN's 2p shifts of Al, Si, P and S were on average 6 to 7% larger than all-electron PySCF's, by up to 0.6 eV, and some metals' were off by as large a share or more. A small shift whose initial- and final-state parts nearly cancel can be off by a larger one. A member with unlike atoms of an element gives the sort that its note names. Unless the quantity names an element, that atom can be of another element from one member to the next, as the one that binds comes first. Outside metals each face has its own zero, its vacuum level, so a change of binding energy between faces includes that of their potentials, and spectra wouldn't show it as it stands. Members can differ in their site and coverage, and their own records have the known errors."], "members": [{"member": "bare Si(100), with buckled dimers (p(2×2))", "note": "2p3/2 of Si in H2ISi, bonded to 2 H and I, and to Si of the surface; counted from free SiH2I2's Si bonded to 2 H and 2 I; its own record has a doubt; its sort is unchecked against measurements. Its energy was slow to settle, probably as electrons drifted into a level that the hole pulls down, so every functional's value may include some or all of that transfer.", "r²SCAN": -1.96, "HSE06": -1.93, "PBEsol": -2.03}, {"member": "bare Si₀.₅Ge₀.₅(100), with buckled dimers (p(2×2))", "note": "2p3/2 of Si in H2ISi, bonded to 2 H and I, and to Ge of the surface; counted from free SiH2I2's Si bonded to 2 H and 2 I; its own record has a doubt; its sort is unchecked against measurements. Its energy was slow to settle, probably as electrons drifted into a level that the hole pulls down, so every functional's value may include some or all of that transfer.", "r²SCAN": -2.15, "HSE06": -2.14, "PBEsol": -2.22}, {"member": "bare Ge(100), with buckled dimers (p(2×2))", "note": "2p3/2 of Si in H2ISi, bonded to 2 H and I, and to Ge of the surface; counted from free SiH2I2's Si bonded to 2 H and 2 I; its own record has a doubt; its sort is unchecked against measurements. Its energy was slow to settle, probably as electrons drifted into a level that the hole pulls down, so every functional's value may include some or all of that transfer.", "r²SCAN": -2.41, "HSE06": -2.41, "PBEsol": -2.46}], "agreement": {"margin": 0.1, "all methods": {"on_each_member's_sign": {"agree": 3, "disagree": 0}, "on_each_pair's_order": {"agree": 3, "disagree": 0}}, "HSE06 against r²SCAN": {"on_each_member's_sign": {"agree": 3, "disagree": 0}, "on_each_pair's_order": {"agree": 3, "disagree": 0}, "mean_difference": 0.0133, "mean_absolute_difference_as_percent_of_the_mean_size": 0.6, "mean_absolute_difference_in_changes_between_members_as_percent_of_their_mean_size": 6.7}, "PBEsol against r²SCAN": {"on_each_member's_sign": {"agree": 3, "disagree": 0}, "on_each_pair's_order": {"agree": 3, "disagree": 0}, "mean_difference": -0.0633, "mean_absolute_difference_as_percent_of_the_mean_size": 2.9, "mean_absolute_difference_in_changes_between_members_as_percent_of_their_mean_size": 4.4}}}, {"quantity": "I 3d5/2 binding energy from the clean face's vacuum level, in eV", "methods_and_checks": ["Plane-wave PAW DFT in VASP 6.6.1, as the difference of total energies with and without a core hole, corrected on a surface for the hole's periodic images. Each functional takes the same structure, which r²SCAN+rVV10 in our DFT code relaxed, mostly from a learned potential's proposal. Each element's binding energies are tied to one measured line, so the functionals' agreement on their size shows little, and it's their changes between members that test them. The runs have a frozen core, and on our test molecules r²SCAN's 2p shifts of Al, Si, P and S were on average 6 to 7% larger than all-electron PySCF's, by up to 0.6 eV, and some metals' were off by as large a share or more. A small shift whose initial- and final-state parts nearly cancel can be off by a larger one. A member with unlike atoms of an element gives the sort that its note names. Unless the quantity names an element, that atom can be of another element from one member to the next, as the one that binds comes first. Outside metals each face has its own zero, its vacuum level, so a change of binding energy between faces includes that of their potentials, and spectra wouldn't show it as it stands. Members can differ in their site and coverage, and their own records have the known errors."], "members": [{"member": "bare Si(100), with buckled dimers (p(2×2))", "note": "3d5/2 of I in H2ISi, bonded to Si, and to Si of the surface; its sort is unchecked against measurements", "r²SCAN": 625.83, "HSE06": 625.81, "PBEsol": 625.7}, {"member": "bare Si₀.₅Ge₀.₅(100), with buckled dimers (p(2×2))", "note": "3d5/2 of I in H2ISi, bonded to Si, and to Si of the surface; its sort is unchecked against measurements", "r²SCAN": 625.7, "HSE06": 625.67, "PBEsol": 625.56}, {"member": "bare Ge(100), with buckled dimers (p(2×2))", "note": "3d5/2 of I in H2ISi, bonded to Si, and to Ge of the surface; its sort is unchecked against measurements", "r²SCAN": 625.34, "HSE06": 625.3, "PBEsol": 625.24}], "agreement": {"margin": 0.1, "all methods": {"on_each_member's_sign": {"agree": 3, "disagree": 0}, "on_each_pair's_order": {"agree": 3, "disagree": 0}}, "HSE06 against r²SCAN": {"on_each_member's_sign": {"agree": 3, "disagree": 0}, "on_each_pair's_order": {"agree": 3, "disagree": 0}, "mean_difference": -0.03, "mean_absolute_difference_as_percent_of_the_mean_size": 0.0, "mean_absolute_difference_in_changes_between_members_as_percent_of_their_mean_size": 4.1}, "PBEsol against r²SCAN": {"on_each_member's_sign": {"agree": 3, "disagree": 0}, "on_each_pair's_order": {"agree": 3, "disagree": 0}, "mean_difference": -0.123, "mean_absolute_difference_as_percent_of_the_mean_size": 0.0, "mean_absolute_difference_in_changes_between_members_as_percent_of_their_mean_size": 8.2}}}, {"quantity": "shift from free SiH2I2's I bonded to Si, in eV", "methods_and_checks": ["Plane-wave PAW DFT in VASP 6.6.1, as the difference of total energies with and without a core hole, corrected on a surface for the hole's periodic images. Each functional takes the same structure, which r²SCAN+rVV10 in our DFT code relaxed, mostly from a learned potential's proposal. Each element's binding energies are tied to one measured line, so the functionals' agreement on their size shows little, and it's their changes between members that test them. The runs have a frozen core, and on our test molecules r²SCAN's 2p shifts of Al, Si, P and S were on average 6 to 7% larger than all-electron PySCF's, by up to 0.6 eV, and some metals' were off by as large a share or more. A small shift whose initial- and final-state parts nearly cancel can be off by a larger one. A member with unlike atoms of an element gives the sort that its note names. Unless the quantity names an element, that atom can be of another element from one member to the next, as the one that binds comes first. Outside metals each face has its own zero, its vacuum level, so a change of binding energy between faces includes that of their potentials, and spectra wouldn't show it as it stands. Members can differ in their site and coverage, and their own records have the known errors."], "members": [{"member": "bare Si(100), with buckled dimers (p(2×2))", "note": "3d5/2 of I in H2ISi, bonded to Si, and to Si of the surface; counted from free SiH2I2's I bonded to Si; its sort is unchecked against measurements", "r²SCAN": -0.81, "HSE06": -0.84, "PBEsol": -0.95}, {"member": "bare Si₀.₅Ge₀.₅(100), with buckled dimers (p(2×2))", "note": "3d5/2 of I in H2ISi, bonded to Si, and to Si of the surface; counted from free SiH2I2's I bonded to Si; its sort is unchecked against measurements", "r²SCAN": -0.93, "HSE06": -0.98, "PBEsol": -1.08}, {"member": "bare Ge(100), with buckled dimers (p(2×2))", "note": "3d5/2 of I in H2ISi, bonded to Si, and to Ge of the surface; counted from free SiH2I2's I bonded to Si; its sort is unchecked against measurements", "r²SCAN": -1.3, "HSE06": -1.34, "PBEsol": -1.41}], "agreement": {"margin": 0.1, "all methods": {"on_each_member's_sign": {"agree": 3, "disagree": 0}, "on_each_pair's_order": {"agree": 3, "disagree": 0}}, "HSE06 against r²SCAN": {"on_each_member's_sign": {"agree": 3, "disagree": 0}, "on_each_pair's_order": {"agree": 3, "disagree": 0}, "mean_difference": -0.04, "mean_absolute_difference_as_percent_of_the_mean_size": 3.9, "mean_absolute_difference_in_changes_between_members_as_percent_of_their_mean_size": 4.1}, "PBEsol against r²SCAN": {"on_each_member's_sign": {"agree": 3, "disagree": 0}, "on_each_pair's_order": {"agree": 3, "disagree": 0}, "mean_difference": -0.133, "mean_absolute_difference_as_percent_of_the_mean_size": 13.2, "mean_absolute_difference_in_changes_between_members_as_percent_of_their_mean_size": 8.2}}}, {"quantity": "shift from the substrate's own line, of a surface atom that the species has changed, in eV", "methods_and_checks": ["Plane-wave PAW DFT in VASP 6.6.1, as the difference of total energies with and without a core hole, corrected on a surface for the hole's periodic images. Each functional takes the same structure, which r²SCAN+rVV10 in our DFT code relaxed, mostly from a learned potential's proposal. Each element's binding energies are tied to one measured line, so the functionals' agreement on their size shows little, and it's their changes between members that test them. The runs have a frozen core, and on our test molecules r²SCAN's 2p shifts of Al, Si, P and S were on average 6 to 7% larger than all-electron PySCF's, by up to 0.6 eV, and some metals' were off by as large a share or more. A small shift whose initial- and final-state parts nearly cancel can be off by a larger one. A member with unlike atoms of an element gives the sort that its note names. Unless the quantity names an element, that atom can be of another element from one member to the next, as the one that binds comes first. Outside metals each face has its own zero, its vacuum level, so a change of binding energy between faces includes that of their potentials, and spectra wouldn't show it as it stands. Members can differ in their site and coverage, and their own records have the known errors."], "members": [{"member": "bare Si(100), with buckled dimers (p(2×2))", "note": "2p3/2 of surface Si bonded to 3 Si, and to Si of the species; its sort is unchecked against measurements", "r²SCAN": 0.39, "HSE06": 0.42, "PBEsol": 0.36}, {"member": "bare Si₀.₅Ge₀.₅(100), with buckled dimers (p(2×2))", "note": "2p3/2 of surface Si bonded to 2 Si and Ge, and to I of the species; its sort is unchecked against measurements", "r²SCAN": 0.65, "HSE06": 0.7, "PBEsol": 0.6}, {"member": "bare Ge(100), with buckled dimers (p(2×2))", "note": "3d5/2 of surface Ge bonded to 3 Ge, and to Si of the species; its sort is unchecked against measurements", "r²SCAN": 0.19, "HSE06": 0.22, "PBEsol": 0.17}], "agreement": {"margin": 0.1, "all methods": {"on_each_member's_sign": {"agree": 3, "disagree": 0}, "on_each_pair's_order": {"agree": 3, "disagree": 0}}, "HSE06 against r²SCAN": {"on_each_member's_sign": {"agree": 3, "disagree": 0}, "on_each_pair's_order": {"agree": 3, "disagree": 0}, "mean_difference": 0.0367, "mean_absolute_difference_as_percent_of_the_mean_size": 8.9, "mean_absolute_difference_in_changes_between_members_as_percent_of_their_mean_size": 4.3}, "PBEsol against r²SCAN": {"on_each_member's_sign": {"agree": 3, "disagree": 0}, "on_each_pair's_order": {"agree": 3, "disagree": 0}, "mean_difference": -0.0333, "mean_absolute_difference_as_percent_of_the_mean_size": 8.1, "mean_absolute_difference_in_changes_between_members_as_percent_of_their_mean_size": 6.5}}}]}